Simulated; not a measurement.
{"formula": "CsAu3Se2", "space_group": "P-3m1", "property": "electric field gradients and quadrupole couplings", "method": {"name": "r²SCAN+rVV10", "program": "our DFT code", "known_error": "These runs use's own PAW data, which differ from the ground state's."}, "notes": ["The gradients are for atoms at rest. Vzz is the tensor's principal value of largest size. A coupling is the size of eQVzz/h, for the isotope's tabulated quadrupole moment Q (Stone, IAEA, INDC(NDS)-0833, 2021).", "Spin–orbit coupling is left out, which can move the gradients at and beside Au. In our tests it moved some heavy elements' by next to nothing, and Bi's in Bi₂Se₃ by over half.", "The remaining notes are on the crystal's structure and ground state.", "The gap in r²SCAN+rVV10 is typically 20 to 30% too narrow, by our tests.", "With spin–orbit coupling a gap in r²SCAN+rVV10 is usually too narrow, so it needn't be nearer the real one than the gap without."], "values": {"sites": {"Cs": {"Vzz_1e21_V_per_m2": 4.28, "asymmetry": 0.0, "isotope": "133Cs", "quadrupole_coupling_size_MHz": 0.355, "highest_NQR_line_MHz": 0.076}, "Au": {"Vzz_1e21_V_per_m2": -41.3, "asymmetry": 0.13, "Vzz_axis": "towards a neighbouring Se", "isotope": "197Au", "quadrupole_coupling_size_MHz": 546, "highest_NQR_line_MHz": 274}, "Se": {"Vzz_1e21_V_per_m2": 5.05, "asymmetry": 0.0}}}, "structure": {"cell": {"a": 6.282, "c": 5.144}, "sites": [["Cs", "1a", 0, 0, 0], ["Au", "3f", 0.5, 0, 0.5], ["Se", "2d", "1/3", "2/3", 0.1796]], "relaxed_in": "r²SCAN+rVV10", "starting_structure": "a measured one from the Crystallography Open Database"}, "ground_state": {"method": "r²SCAN+rVV10", "program": "our DFT code", "energy_above_hull_meV_per_atom": 0, "magnetic_order": "none"}, "repeats": [{"of": "a calculation of field gradients", "report": ["Electric field gradients at Au, by VASP in r²SCAN+rVV10, for the crystal at rest. Vzz is the tensor's principal value of largest size, in 10²¹ V/m², and η its asymmetry. C_Q is the size of eQVzz/h, for ¹⁹⁷Au, which has spin 3/2 and Q = +547 mb. Every atom is held where it was in our DFT code's calculation of the field gradients.", "Au: Vzz = −51.5 towards a neighbouring Se and η = 0.08, so ¹⁹⁷Au has C_Q = 682 MHz and its NQR line at 341 MHz.", "Among this site's atoms, Vzz lies along 3 different directions.", "Vzz at other sites: Cs +4.35, Se +4.96.", "Spin–orbit coupling is left out, which can move the gradients at and beside Au.", "The number of sites follows from the structure, which the repeat holds, so it isn't checked.", "In our repeats of about 150 crystals, VASP's gradients of over 10²¹ V/m² at Os to Hg differed in size from those of our DFT code by a median 19%, and were the larger four times in five."]}], "notes_on_the_results": {"notes": ["Among the atoms of Au, Vzz lies along 3 different directions.", "By Löwdin's projections in our DFT code, Au's d orbitals hold 9.72 electrons, and dxy + dx²−y² − (dxz + dyz)/2 − dz² is +0.19, with z along the axis of Vzz. These counts move charge from anions to cations, so they compare only between sites with like neighbours, and to about 0.03 electron. A positive imbalance makes Vzz more positive, but uneven p orbitals, which aren't counted, often outweigh it.", "The gradient at Au is less sure than the known error says. Those of linear gold(I) were 11 to 38% too small, and those of square-planar gold(III) up to 1.9 mm/s off, most of all where the measured one is near zero."]}, "run_times": {"this_property": ["Our DFT code, r²SCAN+rVV10 single point with electric field gradients (6 atoms, 243 k-points): 12 s on 4 vCPUs (Intel Xeon).", "Our DFT code, r²SCAN+rVV10 single point (6 atoms, 243 k-points): 10 s on 4 vCPUs (AMD EPYC).", "Together these used 88 vCPU-seconds."]}}